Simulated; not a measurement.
{"formula": "Li4SrCu3F12", "space_group": "Im-3", "property": "refractive index and optical absorption", "method": {"name": "r²SCAN by independent particles, moved to HSE06's gap, without excitons, local fields, phonons or spin–orbit coupling", "program": "dft", "known_error": "We have no test on magnets, and in our tests on 54 other crystals with direct gaps over 1.2 eV, it missed the refractive index measured below the gap by 3% on average."}, "notes": ["The onsets share the error of HSE06's gap. In our tests on 44 magnetic insulators of 3d metals, HSE06 missed the measured gap, mostly an edge of absorption, by 0.7 eV on average, and was usually too wide.", "Coordinates of k are in the reciprocal axes of the conventional cell.", "The remaining notes are on the crystal's structure and ground state.", "r²SCAN can choose the wrong magnetic order, or give one to a crystal that really has none."], "caution": "Some of these results are doubtful; see the notes after them.", "values": {"refractive_index_at_long_wavelengths": 1.49, "electronic_permittivity": 2.22, "refractive_index_at_589_nm": 1.5, "abbe_number": 87, "onset_of_direct_absorption_at_1_per_μm_eV": 5.75, "onset_above_band_gap_eV": 0.19, "onset_of_direct_absorption_at_10_per_μm_eV": 7.81, "direct_absorption_at_589_nm_per_μm": 0, "efficiency_of_an_ideal_solar_cell_0.5_μm_thick_by_direct_absorption_percent": 0.0}, "structure": {"cell": {"a": 7.409}, "sites": [["Li", "8c", 0.25, 0.25, 0.25], ["Sr", "2a", 0, 0, 0], ["Cu", "6b", 0, 0.5, 0.5], ["F", "24g", 0, 0.1732, 0.3106]], "relaxed_in": "r²SCAN", "starting_structure": "a calculated one from the Alexandria database"}, "ground_state": {"method": "r²SCAN", "program": "dft", "energy_above_hull_meV_per_atom": 0, "magnetic_order": "ferromagnetic", "kind_of_order_is_decided_in_this_method": false}, "notes_on_the_results": {"notes": ["Every transition is moved up by 3.35 eV, which makes the least direct gap 5.75 eV, as in HSE06. The band gap in HSE06 is 5.55 eV, and without a phonon or the flip of a spin nothing is absorbed between the two.", "The transition across r²SCAN's least direct gap, at a point near k = (0.25, 0, 0.08), is forbidden or nearly so: its Kane energy 2|p|²/m is under 0.01 eV. No transition at that point up to 3.0 eV higher has a mean Kane energy of 1 eV.", "Up to 13 eV, the mean ε₂, smoothed by 0.1 eV, has peaks of 1.3 at 8.1 eV, 1.4 at 8.7 eV and 0.62 at 10.1 eV.", "The shift exceeds the gap that it corrects, so the strength of the absorption near the edge is uncertain. Where that absorption is strong, the index is uncertain too, even at long wavelengths. In a magnet one shift for all transitions is crude, and those within an ion's own shell, which colour many such crystals, are missing.", "The remaining notes are on the crystal's structure and ground state.", "The magnetic order is undecided, since the lowest states are too close to rank with confidence.", "Without a U, the gap in r²SCAN of a compound with moments on an open d shell can be several times too narrow."]}, "run_times": {"this_property": ["HSE06 single point with band energies (20 atoms, 32 k-points, bands at 1 k-point, spin-polarised): 36 s on 16 vCPUs (Intel Xeon).", "r²SCAN single point with independent-particle optics (20 atoms, 6×6×6 k-mesh, 138 bands, k·p interpolation between the k-points, spin-polarised): 84 s on 4 vCPUs (Intel Xeon).", "r²SCAN single point with independent-particle optics (20 atoms, 6×6×6 k-mesh, 1 k-point for the optics, 32 empty bands, spin-polarised): 71 s on 4 vCPUs (Intel Xeon).", "Together these used 20 vCPU-minutes."]}}